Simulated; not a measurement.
{"material": "amorphous SiO₂/largely crystalline HfO₂ with an oxide layer of 50% Lu and 50% Sr", "family": "dipole layers between amorphous silica and largely crystalline hafnia", "design": {"dopant": "Sr", "codopant": "Lu", "share": 50}, "added_cations_1e14_per_cm2": {"Lu": 3.63, "Sr": 3.63}, "method": "Learned potentials made this structure. NEP89 quenched the two films, and PET-MAD relaxed them, and then, with every mass set to 25 u, melted the middle of the stack at 5000 K, held it at 3200 K for 4.5 ps, cooled it to 1400 K in 9 ps and then to 100 K, and relaxed it. r²SCAN at 500 eV (PAW, Γ point, dipole correction) then relaxed it for up to 12 steps, towards 0.12 eV/Å. Atoms tagged 0 stayed where the potentials put them, and those tagged 2 moved as one body. The undoped stacks' and crystalline oxides' values were calculated beforehand in the DFT code, with the same PAW files. A threshold shift is the vacuum step of a blank, which is the same stack with a layer of HfO₂, less this stack's.", "check_against_measurements": "This method missed its check: for six elements, differences between mean shifts were 0.32 V off, where 0.25 was allowed and predicting no change gives 0.44. That supports a large change's direction, and not its size. The other quantities are unchecked. No measured shift was compared for Lu. Measured with Sr alone, in other stacks: the most negative of five caps of unknown dose (Kirsch et al., Applied Physics Letters, 2008), whose shifts were 0.25 to 0.6 V in size (Sivasubramani et al., VLSI Symposium 2007).", "limits": "There is no silicon channel, gate metal or fixed charge, and the layer was put at the interface by hand. The potentials have no explicit long-range electrostatics. PET-MAD's energies favour large dipoles more than r²SCAN's do, so it probably exaggerates differences between layers. The slab's free faces can set its gap. The melt's height is fixed by an assumed volume for each oxide, which the added thickness mostly repeats.", "note": "This is one small glass. Its step scatters from glass to glass by 0.6 to 1.2 V, depending on the layer, so only the mean of many is a prediction. A state's shares are as the DFT code divides it among the atoms, and another division would give other shares.", "zero_of_the_shifts": "The blank only adds HfO₂ to HfO₂, which should shift nothing, yet its vacuum step lies 0.26 ± 0.05 V from that of the stack with no layer, for an unknown cause. So the zero of these shifts is unsure by about that much, and those from the blank were mostly more negative than the measured ones.", "threshold_shift_of_all_cells_V": {"mean": -0.801, "standard_error": 0.08, "cells": 128, "mean_from_the_stack_with_no_layer": -0.537}, "r2SCAN": {"vacuum_step_hafnia_less_silica_eV": 0.517, "slab_gap_eV": 3.113, "highest_filled_state_shares": {"O": 0.93, "Si": 0.0, "Hf": 0.04, "Sr": 0.02, "Lu": 0.0}, "lowest_empty_state_shares": {"O": 0.71, "Si": 0.23, "Hf": 0.0, "Sr": 0.05, "Lu": 0.01}, "threshold_shift_V": -2.135, "largest_force_left_eV_per_angstrom": 0.113, "dopants": {"Lu": {"effective_coordination_number": 5.2, "oxygen_bond_angstrom": 2.191, "share_of_its_oxygens_on_Si": 0.45, "share_of_its_oxygens_on_Hf": 0.7}, "Sr": {"effective_coordination_number": 4.64, "oxygen_bond_angstrom": 2.466, "share_of_its_oxygens_on_Si": 0.18, "share_of_its_oxygens_on_Hf": 0.82}}, "Si_O_Si_bridges": 44, "oxygens_on_one_Si": 8, "O_O_bonds": 0}, "structure_from_the_learned_potentials": {"cell_angstrom": [10.5, 10.5, 29.0], "elements": "O O O O Si O Si O O O O O Si O O Si Si Si O Si Si O O O Si O Si O O Si O O O Si O O O O O Si Si O O Si O O O O O Si Si O O O O O O Si Si O Si O O O Si Si O O Si O O Si O O Hf Hf O O O O O O O O O Hf Hf O Hf O Hf Hf Hf Hf O O Hf O Hf O O O O O O O O Hf Hf O Hf Hf Hf O O O Hf O O O O O O Hf O Hf O O O O O O Hf Hf O O O Hf O O O O Hf Hf O O O Sr Lu Lu O O Lu Sr O O O Sr O Lu O Sr", "tags": "101100001101111010111001000011101101111100010001011101000000111001010010112112121122211212111222212212111212222211222221211211111212212111122212111111111111111111", "positions_angstrom": [[2.098, 0.12, 11.794], [8.443, 6.073, 7.785], [5.808, 0.746, 11.9], [7.427, 8.138, 12.055], [9.724, 2.888, 8.266], [2.887, 0.908, 7.97], [4.263, 3.494, 6.938], [10.034, 6.24, 5.775], [0.993, 9.051, 9.971], [7.672, 8.838, 19.468], [4.219, 4.968, 6.272], [9.539, 6.365, 10.363], [3.477, 1.8, 9.146], [5.15, 6.118, 10.771], [1.004, 5.794, 12.073], [7.697, 0.242, 5.796], [2.184, 1.734, 11.745], [8.454, 5.959, 6.152], [6.851, 10.013, 9.849], [1.822, 7.095, 12.672], [6.299, 4.993, 11.154], [3.634, 6.554, 8.133], [2.22, 6.694, 5.969], [0.719, 2.328, 12.076], [1.938, 1.7, 6.884], [7.77, 4.581, 5.561], [6.352, 8.117, 6.055], [4.83, 7.526, 5.911], [7.39, 4.896, 9.915], [5.422, 10.316, 10.574], [9.516, 4.138, 11.656], [3.028, 2.708, 6.182], [8.913, 8.832, 8.985], [8.794, 5.45, 9.238], [8.655, 2.882, 7.079], [9.485, 2.147, 9.774], [5.608, 3.503, 11.411], [2.311, 7.056, 14.187], [2.413, 2.3, 10.238], [9.698, 2.532, 11.4], [7.491, 9.409, 8.439], [9.236, 10.458, 5.352], [0.541, 7.594, 7.87], [0.821, 9.629, 11.486], [6.641, 9.567, 5.323], [3.904, 3.24, 8.531], [10.012, 4.357, 8.901], [4.733, 8.906, 10.838], [6.643, 8.289, 7.638], [4.572, 7.451, 11.593], [5.224, 2.268, 12.444], [7.177, 7.281, 14.601], [7.672, 0.173, 7.43], [0.899, 8.41, 12.532], [0.144, 10.117, 7.637], [0.609, 8.67, 5.468], [5.844, 3.1, 6.767], [0.024, 8.908, 8.718], [0.727, 7.261, 6.269], [7.322, 1.73, 5.244], [9.894, 5.689, 11.84], [3.568, 2.156, 12.526], [2.952, 7.153, 11.477], [1.306, 0.767, 5.712], [0.179, 10.134, 6.007], [7.587, 6.927, 13.092], [0.671, 2.4, 7.685], [9.178, 6.464, 13.033], [3.73, 6.478, 6.536], [7.495, 7.1, 5.509], [4.642, 0.896, 9.711], [7.357, 3.101, 6.15], [2.279, 8.622, 19.543], [10.317, 0.275, 18.113], [7.492, 7.108, 23.328], [1.017, 7.022, 19.683], [7.481, 5.3, 19.104], [8.639, 1.859, 23.756], [9.941, 3.43, 18.093], [8.966, 3.61, 21.943], [10.269, 8.922, 20.016], [5.363, 3.401, 17.938], [3.389, 5.355, 23.754], [0.992, 3.606, 21.75], [0.953, 8.858, 23.709], [1.126, 10.464, 19.648], [7.11, 9.004, 15.79], [8.641, 8.857, 23.756], [0.788, 3.72, 19.579], [6.24, 3.611, 21.744], [3.958, 1.773, 18.27], [5.436, 3.23, 15.841], [6.471, 7.036, 19.574], [7.492, 3.609, 23.33], [3.395, 8.862, 23.753], [6.199, 8.86, 23.698], [4.831, 8.861, 22.223], [4.821, 5.043, 15.612], [10.083, 8.859, 22.234], [3.394, 1.859, 23.752], [7.69, 10.322, 14.254], [3.711, 3.609, 21.935], [5.186, 8.892, 15.959], [5.265, 7.126, 18.094], [7.952, 7.716, 17.092], [3.715, 7.109, 21.943], [3.908, 2.051, 16.236], [4.831, 1.861, 22.223], [7.495, 0.107, 23.33], [0.95, 1.86, 23.711], [10.082, 1.86, 22.235], [2.244, 3.607, 23.333], [6.515, 0.03, 19.609], [5.154, 8.898, 20.112], [8.964, 7.112, 21.938], [6.194, 5.36, 23.7], [2.244, 7.109, 23.334], [6.241, 7.107, 21.742], [0.994, 7.112, 21.749], [2.452, 2.961, 18.718], [3.714, 0.111, 21.936], [10.45, 8.979, 16.058], [2.061, 5.422, 19.449], [2.249, 0.108, 23.335], [2.568, 0.257, 18.194], [6.438, 3.679, 19.647], [5.154, 5.296, 20.142], [9.798, 1.708, 15.728], [5.046, 1.873, 20.102], [0.947, 5.363, 23.702], [7.93, 10.369, 17.178], [8.637, 5.361, 23.753], [4.828, 5.358, 22.225], [0.97, 7.27, 15.985], [6.198, 1.862, 23.697], [2.845, 7.403, 16.772], [7.45, 2.895, 16.238], [8.936, 1.789, 17.583], [5.264, 0.14, 18.113], [8.967, 0.109, 21.944], [0.993, 0.108, 21.754], [6.242, 0.108, 21.743], [9.282, 8.897, 18.013], [10.078, 5.362, 22.229], [0.2, 1.802, 20.185], [0.038, 7.193, 17.93], [8.552, 1.895, 12.341], [3.759, 5.262, 17.973], [4.41, 7.096, 15.124], [8.182, 1.853, 14.476], [5.907, 2.49, 13.883], [9.931, 10.341, 11.605], [7.97, 10.129, 12.16], [1.292, 0.514, 16.078], [7.575, 1.88, 19.218], [0.101, 5.668, 15.589], [4.91, 7.502, 13.117], [8.743, 5.357, 16.937], [10.185, 5.405, 20.194], [3.986, 8.846, 18.159], [6.921, 5.5, 12.544], [2.508, 5.444, 9.669]]}, "structure_after_r2SCAN": {"cell_angstrom": [10.5, 10.5, 29.0], "elements": "O O O O Si O Si O O O O O Si O O Si Si Si O Si Si O O O Si O Si O O Si O O O Si O O O O O Si Si O O Si O O O O O Si Si O O O O O O Si Si O Si O O O Si Si O O Si O O Si O O Hf Hf O O O O O O O O O Hf Hf O Hf O Hf Hf Hf Hf O O Hf O Hf O O O O O O O O Hf Hf O Hf Hf Hf O O O Hf O O O O O O Hf O Hf O O O O O O Hf Hf O O O Hf O O O O Hf Hf O O O Sr Lu Lu O O Lu Sr O O O Sr O Lu O Sr", "tags": "101100001101111010111001000011101101111100010001011101000000111001010010112112121122211212111222212212111212222211222221211211111212212111122212111111111111111111", "positions_angstrom": [[2.137, 0.061, 11.766], [8.443, 6.073, 7.785], [5.74, 0.609, 11.883], [7.446, 7.982, 11.916], [9.724, 2.888, 8.266], [2.887, 0.908, 7.97], [4.263, 3.494, 6.938], [10.034, 6.24, 5.775], [1.023, 9.014, 9.948], [7.9, 8.68, 19.26], [4.219, 4.968, 6.272], [9.495, 6.323, 10.376], [3.501, 1.788, 9.147], [5.15, 5.975, 10.649], [1.002, 5.722, 12.032], [7.697, 0.242, 5.796], [2.201, 1.676, 11.751], [8.454, 5.959, 6.152], [6.836, 9.976, 9.832], [1.9, 6.974, 12.631], [6.276, 4.846, 11.073], [3.634, 6.554, 8.133], [2.22, 6.694, 5.969], [0.717, 2.24, 12.041], [1.938, 1.7, 6.884], [7.77, 4.581, 5.561], [6.352, 8.117, 6.055], [4.83, 7.526, 5.911], [7.383, 4.769, 9.837], [5.377, 10.228, 10.536], [9.529, 4.063, 11.602], [3.028, 2.708, 6.182], [8.915, 8.835, 8.981], [8.769, 5.418, 9.239], [8.655, 2.882, 7.079], [9.502, 2.098, 9.725], [5.602, 3.351, 11.334], [2.496, 6.904, 14.094], [2.452, 2.268, 10.252], [9.7, 2.462, 11.361], [7.491, 9.409, 8.439], [9.236, 10.458, 5.352], [0.541, 7.594, 7.87], [0.877, 9.54, 11.491], [6.641, 9.567, 5.323], [3.904, 3.24, 8.531], [10.012, 4.357, 8.901], [4.715, 8.789, 10.686], [6.643, 8.289, 7.638], [4.585, 7.326, 11.454], [5.243, 2.153, 12.427], [7.067, 7.147, 14.488], [7.672, 0.173, 7.43], [1.01, 8.315, 12.513], [0.144, 10.117, 7.637], [0.609, 8.67, 5.468], [5.844, 3.1, 6.767], [0.024, 8.908, 8.718], [0.727, 7.261, 6.269], [7.322, 1.73, 5.244], [9.888, 5.612, 11.839], [3.578, 2.089, 12.547], [2.966, 7.015, 11.371], [1.306, 0.767, 5.712], [0.179, 10.134, 6.007], [7.534, 6.797, 12.999], [0.671, 2.4, 7.685], [9.136, 6.349, 13.028], [3.73, 6.478, 6.536], [7.495, 7.1, 5.509], [4.662, 0.845, 9.654], [7.357, 3.101, 6.15], [2.49, 8.435, 19.443], [10.52, 0.16, 18.037], [7.778, 6.933, 23.275], [1.208, 6.865, 19.616], [7.731, 5.139, 19.024], [8.925, 1.684, 23.703], [10.195, 3.253, 17.997], [9.252, 3.435, 21.89], [10.488, 8.769, 19.926], [5.613, 3.232, 17.885], [3.675, 5.18, 23.7], [1.278, 3.431, 21.697], [1.239, 8.683, 23.656], [1.332, 10.298, 19.589], [7.223, 8.896, 15.7], [8.927, 8.682, 23.703], [1.029, 3.554, 19.515], [6.526, 3.436, 21.69], [4.206, 1.617, 18.25], [5.623, 3.06, 15.805], [6.706, 6.873, 19.534], [7.778, 3.434, 23.276], [3.681, 8.687, 23.699], [6.485, 8.685, 23.644], [5.117, 8.686, 22.17], [5.019, 4.862, 15.536], [10.369, 8.684, 22.181], [3.68, 1.684, 23.699], [7.774, 10.122, 14.109], [3.997, 3.434, 21.882], [5.3, 8.774, 15.904], [5.569, 6.98, 18.008], [8.282, 7.616, 16.792], [4.001, 6.934, 21.89], [4.107, 1.87, 16.201], [5.117, 1.686, 22.169], [7.781, -0.068, 23.276], [1.236, 1.685, 23.658], [10.368, 1.685, 22.182], [2.53, 3.432, 23.28], [6.744, -0.139, 19.564], [5.417, 8.712, 20.051], [9.25, 6.937, 21.885], [6.48, 5.184, 23.647], [2.53, 6.934, 23.28], [6.527, 6.932, 21.688], [1.28, 6.936, 21.696], [2.712, 2.823, 18.663], [4.0, -0.064, 21.883], [10.865, 8.911, 16.014], [2.254, 5.285, 19.304], [2.535, -0.067, 23.281], [2.806, 0.116, 18.177], [6.706, 3.519, 19.596], [5.422, 5.128, 20.076], [10.011, 1.565, 15.592], [5.318, 1.703, 20.048], [1.233, 5.188, 23.648], [8.175, 10.252, 16.956], [8.923, 5.186, 23.699], [5.114, 5.183, 22.172], [1.244, 7.134, 15.957], [6.484, 1.686, 23.643], [3.128, 7.158, 16.697], [7.636, 2.691, 16.143], [9.147, 1.64, 17.476], [5.51, -0.03, 18.061], [9.253, -0.066, 21.89], [1.279, -0.067, 21.7], [6.528, -0.067, 21.69], [9.534, 8.781, 17.837], [10.364, 5.187, 22.175], [0.455, 1.636, 20.124], [0.228, 7.039, 17.838], [8.538, 1.78, 12.229], [4.035, 5.118, 17.941], [4.641, 6.927, 15.026], [8.352, 1.641, 14.417], [5.995, 2.356, 13.819], [9.969, 10.212, 11.618], [7.969, 9.988, 12.036], [1.594, 0.53, 16.04], [7.815, 1.701, 19.118], [0.315, 5.598, 15.431], [4.971, 7.392, 12.957], [9.04, 5.225, 16.875], [10.421, 5.223, 20.129], [4.213, 8.674, 18.087], [6.911, 5.354, 12.45], [2.385, 5.411, 9.605]]}, "run_times": ["melt and quench of 2 cells with the learned potential PET-MAD, 64 runs (162 atoms): 1,963 to 6,374 s each on 4 vCPUs (AMD EPYC, Intel Xeon).", "r²SCAN relaxation, 128 runs (162 atoms): 132 to 959 s each on 16 vCPUs (AMD EPYC, Intel Xeon).", "HSE06 single point, 4 runs (162 atoms): 443 to 1,154 s each on 16 vCPUs (AMD EPYC, Intel Xeon)."]}